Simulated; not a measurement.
{"formula": "CsDyS4", "space_group": "P4/nbm", "property": "point defect", "of": {"defect": "Cl on S's site"}, "method": {"name": "HSE06 supercell at one k-point, with the atoms held where r²SCAN+rVV10 left them after a search in PBEsol, and corrected for its size", "program": "VASP 6.6.1, with our DFT code for the band gap and the permittivities, and pydefect 0.10.1 for the correction", "known_error": "Twenty donors' levels were 0.13 eV from measured ones on average, but the eight deeper than 0.1 eV were 0.3 off and the worst 1.2; it binds localised holes less deeply than our study in r²SCAN, by up to 2 eV in the widest gaps."}, "notes": ["Charges from +1 to −1 were calculated, in a supercell of 48 atoms whose images lie 11.9 Å apart. There, at one mean-value k-point, away from Γ, VASP relaxed eleven defect structures with PBEsol, and then, with r²SCAN+rVV10, the best at each charge that the defect held. A relaxation stops, often at its first step in the second functional, once it is predicted to gain under 4 meV more in the first or 8 meV in the second, and that gain is counted. One that runs out of steps may have up to 50 meV left. The size correction (after Kumagai and Oba) uses a static permittivity of 7.0 to 10.0 by axis.", "Only the nearest neighbours are listed, so longer bonds may be left out.", "The remaining notes are on the crystal's structure and ground state.", "Dy is calculated as trivalent, with its 4f electrons held in the core, so their moment and levels are left out. Its PAW file is pslibrary's, regenerated with an added f projector that was set by agreement with VASP.", "The gap in r²SCAN+rVV10 is typically 20 to 30% too narrow, by our tests."], "structure": {"origin_choice": 2, "cell": {"a": 5.931, "c": 8.568}, "sites": [["Cs", "2a", 0.25, 0.25, 0], ["Dy", "2b", 0.25, 0.25, 0.5], ["S", "8m", 0.1245, 0.8755, 0.3125]], "relaxed_in": "r²SCAN+rVV10", "starting_structure": "a calculated one from the Alexandria database"}, "values": {"host_band_gap_eV": 1.99, "stable_charges": [1, -1], "further_charges_may_be_stable": true, "transition_levels": [{"charges": "+1/-1", "above_valence_band_eV": 0.57, "below_conduction_band_eV": 1.43}]}, "ground_state": {"method": "r²SCAN+rVV10", "program": "our DFT code", "energy_above_hull_meV_per_atom": 2, "magnetic_order_without_4f_moments": "none"}, "notes_on_the_results": {"notes": ["VASP then ran HSE06 on four of the defect's structures and on the perfect cell, with the atoms held. Those are the states that were stable in r²SCAN or might become so, and the hybrid hasn't tested any other charge. The valence-band top is the perfect cell's highest level, moved by r²SCAN's step from its k-point to the true top, and the gap of 2.0 eV is HSE06's by our DFT code. The 4f electrons of Dy are held in the core, so any band edge, level or trapping that they would bring is left out.", "As the Fermi level rises through the gap, the defect's charge goes from +1 to −1. (+1/−1) lies 0.57 eV above the valence-band top and 1.43 eV below the conduction-band bottom. It takes more than one electron at once, but there the charge 0 lies 0.05 eV higher, so near that a negative U isn't shown.", "Counting from the valence-band top, the study from r²SCAN+rVV10's energies, in the same gap, has (+1/0) at 0.39 eV; (0/−1) at 0.57 eV. That study's energy at a charge of 0 isn't plain r²SCAN's, whose self-interaction tends to spread a carrier. The trapped hole's energy is taken from its orbital, as calculated in the same structure without that carrier.", "At a charge of +1, it has 2 Dy at 2.79 Å and 5 S at 2.89 to 3.38 Å, where S had 5 S at 2.11 to 3.31 Å and 2 Dy at 2.84 Å, and 2 S atoms have moved 0.6 to 0.7 Å off their sites. At a charge of −1, it has 2 Dy at 2.70 Å and 3 S at 2.92 to 3.08 Å, where S had 1 S at 2.11 Å and 2 Dy at 2.84 Å, and lies 0.4 Å off the site.", "With self-interaction taken out, the study in r²SCAN traps a hole 0.57 eV from the valence-band top, at a charge of 0. Methods can differ by half an eV or more on such a carrier, even on one structure."]}, "run_times": {"this_property": ["Our DFT code, r²SCAN single point, 2 runs (12 atoms): 5 s (36 k-points) and 10 s (150 k-points) on 4 vCPUs (AMD EPYC).", "Our DFT code, r²SCAN single point with band energies (12 atoms, 36 k-points, bands at 65 k-points): 7 s on 16 vCPUs (AMD EPYC).", "Our DFT code, r²SCAN single point with band energies, 2 runs (12 atoms): 7 s (36 k-points, bands at 17 k-points) and 8 s (64 k-points, bands at 4 k-points) on 4 vCPUs (AMD EPYC).", "Our DFT code, HSE06 single point with band energies (12 atoms, 64 k-points, bands at 1 k-point): 84 s on 16 vCPUs (AMD EPYC).", "Our DFT code, r²SCAN DFPT Γ-point phonons, permittivity and Born charges with their ground state (12 atoms, 64 k-points, 64-point k-mesh for the field's response in a reduced basis, 672-point k-mesh for the sum of the electric susceptibility): 3.4 min on 16 vCPUs (AMD EPYC).", "pydefect, finite-size charge corrections, 24 runs: 1 to 3 s each on 4 vCPUs, summing to 49 s.", "Its runs, timed or not, include those on the perfect crystal, and the semilocal search for the defect's structures."]}}